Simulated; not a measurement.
{"formula": "CaPdP2O7", "space_group": "Imma", "property": "point defect", "of": {"defect": "F on O's site", "site": ["O", "8h", 0, 0.0574, 0.7031]}, "method": {"name": "HSE06 supercell at one k-point, with the atoms held where r²SCAN left them after a search in PBEsol, and corrected for its size", "program": "VASP 6.6.1, with our DFT code for the band gap and the permittivities, and pydefect 0.10.1 for the correction"}, "notes": ["Charges from +1 to −1 were calculated, in a supercell of 110 atoms whose images lie 11.5 Å apart. There, at one mean-value k-point, away from Γ, VASP relaxed twelve defect structures with PBEsol, and then, with r²SCAN, the best at each charge that the defect held. A relaxation stops, often at its first step in the second functional, once it is predicted to gain under 4 meV more in the first or 8 meV in the second, and that gain is counted. One that runs out of steps may have up to 50 meV left. The size correction (after Kumagai and Oba) uses a static permittivity of 6.6 to 15.7 by axis. Of three sites it is on the one that is lowest at a charge of +1, by 0.45 and 1.12 eV in PBEsol. Its other charges were started only there, and on another site its levels may differ.", "Only the nearest neighbours are listed, so longer bonds may be left out."], "caution": "Some of these results are doubtful; see the notes after them.", "values": {"host_band_gap_eV": 2.37, "stable_charges": [1, 0], "transition_levels": [{"charges": "+1/0", "above_valence_band_eV": 1.39, "below_conduction_band_eV": 0.99}]}, "structure": {"cell": {"a": 5.873, "b": 12.963, "c": 7.26}, "sites": [["Ca", "4a", 0, 0, 0], ["Pd", "4c", 0.25, 0.25, 0.25], ["P", "8h", 0, 0.1398, 0.5616], ["O", "4e", 0, 0.25, 0.6632], ["O", "8h", 0, 0.0574, 0.7031], ["O", "16j", 0.2192, 0.1374, 0.4434]], "relaxed_in": "r²SCAN", "starting_structure": "a calculated one from the Materials Cloud three-dimensional crystals database, as copied in the data set Massive Atomic Diversity"}, "ground_state": {"method": "r²SCAN", "program": "our DFT code", "energy_above_hull_meV_per_atom": 0, "magnetic_order": "none"}, "notes_on_the_results": {"notes": ["VASP then ran HSE06 on two of the defect's structures and on the perfect cell, with the atoms held. Those are the states that were stable in r²SCAN or might become so, and the hybrid hasn't tested any other charge. The valence-band top is the perfect cell's highest level, moved by r²SCAN's step from its k-point to the true top, and the gap of 2.4 eV is HSE06's by our DFT code.", "As the Fermi level rises through the gap, the defect's charge goes from +1 to 0. (+1/0) lies 1.39 eV above the valence-band top and 0.99 eV below the conduction-band bottom. No negative state was found to be stable in the gap.", "Counting from the valence-band top, the study from r²SCAN's energies, in the same gap, has (+1/0) at 1.20 eV.", "At a charge of +1, it has 1 P at 1.55 Å and 1 Ca at 2.46 Å, where O had 1 P at 1.48 Å and 1 Ca at 2.28 Å. At a charge of 0, with one unpaired electron and 67% of the atoms' spin on one Pd, it has 1 P at 1.57 Å and 1 Ca at 2.35 Å, where O had 1 P at 1.48 Å and 1 Ca at 2.28 Å.", "At a charge of 0, HSE06 leaves a force of 1.1 eV/Å, net of any in the perfect cell, on an atom, so that state might gain up to some tenths of an eV by relaxing.", "At a charge of −1 the extra electrons spread widely from each of the search's usual starting structures that settled in PBEsol, whose conduction band lies too low. So three distorted starting structures were relaxed again at a k-point where that band lies 0.10 eV higher. The lowest structure that kept those electrons localised was relaxed in r²SCAN at the usual k-point, and kept them there too.", "The remaining notes are on the crystal's structure and ground state.", "In our tests on compounds of Rh, Ir, Pd, Pt or Au with oxygen or a halogen, so narrow a gap in r²SCAN was typically 45 to 65% narrower than HSE06's, which may itself be too wide."], "on_the_method": {"known_error": "Twenty donors' levels were 0.13 eV from measured ones on average, but the eight deeper than 0.1 eV were 0.3 off and the worst 1.2."}}, "run_times": {"this_property": ["Our DFT code, r²SCAN single point (22 atoms, 32 k-points): 9 s on 4 vCPUs (AMD EPYC).", "Our DFT code, HSE06 single point with band energies (22 atoms, 75 k-points, bands at 2 k-points): 2.6 min on 16 vCPUs (AMD EPYC).", "Our DFT code, r²SCAN single point with band energies (22 atoms, 75 k-points, bands at 4 k-points): 14 s on 4 vCPUs (AMD EPYC).", "Our DFT code, r²SCAN DFPT Γ-point phonons, permittivity and Born charges with their ground state (22 atoms, 135 k-points, further k-points of its own for the field's response): 3.1 min on 16 vCPUs (AMD EPYC).", "pydefect, finite-size charge corrections, 13 runs: 2 to 3 s each on 4 vCPUs, summing to 32 s.", "Its runs, timed or not, include those on the perfect crystal, and the semilocal search for the defect's structures."]}}